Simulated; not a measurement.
{"formula": "Nb2Co2In", "space_group": "Cmmm", "property": "relaxed structure and formation energy", "method": {"name": "r²SCAN", "program": "dft", "known_error": "On magnetic metals in our tests, it missed measured formation enthalpies by 0.08 eV per atom and volumes by 2% on average. Its competing phases and elements may have used any of our builds. Put on one zero, their energies agreed within 0.13 meV per atom in nine of ten, but about one magnetic run in fifty ended in another state."}, "notes": ["A learned potential took the relaxation's first steps, and DFT finished it. No distortion of lower symmetry was looked for, except any that an order of spins or orbitals brings, so the crystal may be unstable against one.", "The hull is built from a list of measured and predicted phases of these elements, in the same method. Most of those were relaxed by a learned potential and then loosely by DFT, which in a few left the potential's cell as it was.", "In our tests the cohesive energies of 22 transition metals missed by 0.4 eV per atom on average, and a compound carries its elements' errors in proportion.", "The states at the Fermi level are averaged over about 0.1 eV.", "Our list of phases has no other structure of this formula, so none was compared.", "r²SCAN puts the magnetic metals Cr, Fe and Co too low in energy beside many of their compounds, so one that has been made can seem unstable, most of all where that element is among its competing phases. In our tests, the formation energies of CoSb, Co₂P, Zr₂Co, HfCo₂, FeGe, FeSi and Cr₃Si lay about 0.1 to 0.2 eV per atom above measured ones, but those of Pt's alloys with Cr or Fe (CrPt₃, FePt, FePt₃ and Fe₃Pt) lay about as far below.", "r²SCAN can give a metal moments that are too large, or that the real one lacks, and can choose the wrong order."], "structure": {"cell": {"a": 3.921, "b": 13.253, "c": 3.088}, "sites": [["Nb", "4i", 0, 0.1469, 0], ["Co", "4j", 0, 0.3048, 0.5], ["In", "2c", 0.5, 0, 0.5]], "relaxed_in": "r²SCAN", "before_relaxation": {"source": "a calculated one from the Alexandria database", "space_group": "Cmmm", "cell": {"a": 3.873, "b": 13.368, "c": 3.125}, "sites": [["Nb", "4i", 0, 0.1472, 0], ["Co", "4j", 0, 0.3054, 0.5], ["In", "2c", 0.5, 0, 0.5]]}}, "values": {"formation_energy_eV_per_atom": -0.049, "energy_above_hull_meV_per_atom": 81, "cohesive_energy_eV_per_atom": 4.99, "band_gap_eV": 0.0, "states_at_fermi_level_per_eV_per_atom": 0.58, "unenhanced_sommerfeld_coefficient_mJ_per_K2_per_mol_of_atoms": 1.36, "density_g_per_cm3": 8.66, "volume_Å3_per_atom": 16.04, "magnetic_order": "antiferromagnetic", "kind_of_order_is_decided_in_this_method": true, "net_moment_μB_per_formula_unit": 0.0, "dimensions_of_bonding": 3, "is_polar": false, "nearest_neighbours_Å": {"Co–Co": 2.44, "Nb–Co": 2.58, "Co–In": 2.59}, "neighbours": {"Nb": "6 Co (4 at 2.58 and 2 at 2.60 Å), 2 Nb at 3.09 Å and 4 In at 3.16 Å", "Co": "2 Co at 2.44 Å, 6 Nb (4 at 2.58 and 2 at 2.60 Å) and 1 In at 2.59 Å", "In": "2 Co at 2.59 Å (180° apart), 2 In at 3.09 Å and 8 Nb at 3.16 Å [distorted cuboctahedron]"}, "lowest_mixture_of_other_formulas": [{"formula": "NbCo", "space_group": "Pm-3m", "share_of_atoms": 0.571, "formation_energy_eV_per_atom": -0.127, "structure_is_from": "the Materials Project"}, {"formula": "Co2NbIn", "space_group": "Fm-3m", "share_of_atoms": 0.229, "formation_energy_eV_per_atom": -0.133, "structure_is_by_analogy": true}, {"formula": "Nb2In5", "space_group": "P4/mbm", "share_of_atoms": 0.2, "formation_energy_eV_per_atom": -0.135, "structure_is_by_analogy": true}], "energy_above_that_mixture_meV_per_atom": 81}, "notes_on_the_results": {"notes": ["The formation energy is relative to bcc Nb, ferromagnetic fcc Co (lower in r²SCAN than its usual form) and tetragonal In."]}, "run_times": {"relaxation_and_ground_state": ["The learned potential PET-OMat, first guess at the structure, which DFT may not use (5 atoms): 8 s on 4 vCPUs (AMD EPYC).", "r²SCAN single point, 14 runs: from 15 s (5 atoms, 120 k-points, spin-polarised) to 64 s (10 atoms, 288 k-points, spin-polarised, light settings) on 4 vCPUs (Intel Xeon), summing to 8.7 min.", "r²SCAN single point, 5 runs (10 atoms, spin-polarised): from 6 s to 22 s (both of those: 336 k-points, light settings) on 16 vCPUs, summing to 53 s.", "r²SCAN relaxation, 3 runs (spin-polarised): from 19 s (10 atoms, 224 k-points, 6 steps) to 37 s (5 atoms, 448 k-points, 5 steps) on 16 vCPUs (Intel Xeon), summing to 79 s.", "r²SCAN single point with band energies (10 atoms, 540 k-points, bands at 272 k-points, spin-polarised): 44 s on 16 vCPUs (Intel Xeon).", "Together these used 82 vCPU-minutes."]}}